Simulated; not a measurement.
{"formula": "RbNaSnF6", "space_group": "P-31c", "property": "spin–orbit splittings at the band edges", "method": {"name": "r²SCAN with spin–orbit coupling", "program": "dft", "known_error": "In our tests on 11 semiconductors with no atom heavier than tellurium, r²SCAN's split-off energies were typically 5% under the measured ones (in Carrier and Wei, arXiv:cond-mat/0403409), while its gaps are usually too narrow, and its spin splittings have had only one test against measurement (Sakano et al., arXiv:1205.3005)."}, "notes": ["The bands, and so the gap, were made self-consistent with spin–orbit coupling, with no atom moved.", "The crystal has an inversion, which with time reversal keeps every level twofold, so no band's spins are split.", "The remaining notes are on the crystal's structure and ground state.", "The gap of a halide in r²SCAN is typically 25 to 35% too narrow, by our tests."], "structure": {"cell": {"a": 5.785, "c": 11.666}, "sites": [["Rb", "2b", 0, 0, 0], ["Na", "2c", "1/3", "2/3", 0.25], ["Sn", "2d", "2/3", "1/3", 0.25], ["F", "12i", 0.0415, 0.3954, 0.6544]], "relaxed_in": "r²SCAN", "starting_structure": "a calculated one from the Alexandria database"}, "values": {"r²SCAN_gap_without_the_coupling_eV": 6.53, "r²SCAN_gap_with_the_coupling_eV": 6.53, "valence_top_at": "M", "conduction_bottom_at": "Γ", "valence_spin_splitting_meV": 0, "valence_spin_splitting_coefficient_α_eV_Å": 0, "conduction_spin_splitting_meV": 0, "conduction_spin_splitting_coefficient_α_eV_Å": 0}, "ground_state": {"method": "r²SCAN", "program": "dft", "energy_above_hull_meV_per_atom": 20, "magnetic_order": "none"}, "notes_on_the_results": {"notes": ["Without the coupling, neither edge is a threefold level that lies clear of the other bands, so no split-off energy is given.", "The remaining notes are on the crystal's structure and ground state.", "Another structure of this formula, a measured one (COD 1534505) in space group Pbcn, lies 19 meV per atom below the crystal."]}, "run_times": {"this_property": ["r²SCAN+SOC single point with band energies (18 atoms, 32 k-points, with a search for the band edges over many further k-points): 16 s on 16 vCPUs (Intel Xeon)."]}}